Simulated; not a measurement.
{"formula": "GeTe", "space_group": "Fm-3m", "property": "relaxed structure and ground state", "method": {"name": "BLYP", "program": "dft", "in_general": "The crystal is relaxed with density functional theory in a plane-wave PAW code, using BLYP, a GGA functional, with spin. DFT starts from a learned potential's guess (PET-MAD or PET-OMat) where that lies near the starting structure, and from the starting structure too where the guess goes far. A few collinear magnetic orders are tried wherever a moment survives, and the relaxation keeps the starting symmetry unless such an order lowers it. All this is at 0 K, for perfectly ordered crystals, without zero-point energy, spin–orbit coupling, a Hubbard U or long-range dispersion forces.", "caveats": ["Spin–orbit coupling, which is left out, may narrow this gap. In our tests on 257 tellurides, pooled over methods from PBE and r²SCAN to hybrids and G₀W₀, it took 0.2 eV off the gap in the median, and up to 0.6.", "At room temperature the crystal is rhombohedral, so a measurement may be of that form and not of this one."]}, "values": {"volume_Å3_per_atom": 29.83, "density_g_per_cm3": 5.57, "formation_energy_eV_per_atom": -0.029, "band_gap_eV": 0.71, "least_direct_gap_eV": 0.71, "magnetic_order": "none"}, "structure": {"cell": {"a": 6.203}, "sites": [["Ge", "4a", 0, 0, 0], ["Te", "4b", 0.5, 0.5, 0.5]], "relaxed_in": "BLYP", "starting_structure": "a calculated one from the Materials Project", "before_relaxation": {"space_group": "Fm-3m", "cell": {"a": 6.009}, "sites": [["Ge", "4a", 0, 0, 0], ["Te", "4b", 0.5, 0.5, 0.5]]}}, "notes_on_the_results": {"notes": ["Relaxed GeTe: space group Fm-3m, 2 atoms in the primitive cell, 29.83 Å³ per atom, 5.57 g/cm³", "Neighbours: Ge has 6 Te at 3.10 Å [GeTe₆ octahedron]. Te has 6 Ge at 3.10 Å.", "Formation energy: −0.029 eV per atom, from Ge (space group Fd-3m) and trigonal Te (space group P3_121).", "Magnetism: no moments survive from a start with parallel spins.", "Band gap (BLYP): 0.71 eV, direct, at L. Spin–orbit coupling, which is left out, may narrow this gap. In our tests on 257 tellurides, pooled over methods from PBE and r²SCAN to hybrids and G₀W₀, it took 0.2 eV off the gap in the median, and up to 0.6."]}, "run_times": {"this_calculation": ["BLYP single point (2 atoms, 6×6×6 k-mesh, spin-polarised): 3 s on 4 vCPUs (Intel Xeon).", "BLYP relaxation, 3 runs (2 atoms): from 3 s (9×9×9 k-mesh, 2 steps) to 5 s (7×7×7 k-mesh, 5 steps) on 4 vCPUs, summing to 12 s.", "BLYP single point with band energies, 6 runs (2 atoms, 7×7×7 k-mesh): from 1 s (bands at 18 k-points) to 2 s (bands at 37 k-points) on 4 vCPUs, summing to 8 s.", "Together these used 92 vCPU-seconds."]}}